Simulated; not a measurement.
{"formula": "NiVTe2", "space_group": "Cmce", "property": "magnetic ground state among collinear orders", "method": {"name": "r²SCAN+rVV10", "program": "dft", "known_error": "On metals of V to Ni other than oxides and halides in our tests, it told rightly whether a magnet has a net moment or is an antiferromagnet in 82 of 96, made strong magnets' net moments 14% too large on average, and gave moments to 13 of 22 that have no magnetic order. Its competing phases and elements may have used any of our builds. Put on one zero, their energies agreed within 0.13 meV per atom in nine of ten, but about one magnetic run in fifty ended in another state."}, "notes": ["The moments are spins alone, and a site's is that within a sphere whose radius is about 0.4 of its atom's shortest bond.", "The values with spin–orbit coupling rest on a further run, with no atom moved and the spins started along c. All the others leave it out.", "Plain r²SCAN's moments in the antiferromagnetic metals that we tested were about right where the measured ones are large, but 1 to 2 μB too high where those are about 2 μB or less. Plain r²SCAN also gives moments, small or large, to many metals that have no magnetic order."], "caution": "Some of these results are doubtful; see the notes after them.", "values": {"magnetic_order": "antiferromagnetic", "kind_of_order_is_decided_in_this_method": true, "net_moment_μB_per_formula_unit": 0.0, "site_moments_μB": {"V": [1.71, -1.71]}, "with_spin_orbit": {"sizes_of_spin_moments_μB": {"V": 1.72}}, "without_it_on_the_same_k_points": {"sizes_of_spin_moments_μB": {"V": 1.72}}, "list_of_orders": [{"order": "the ground state's order (spins opposed in all of the V–V pairs at 3.12 Å, all at 3.35 Å and none at 7.31 Å)", "energy_meV_per_magnetic_atom": -83}, {"order": "spins opposed in all of the V–V pairs at 3.12 Å, all at 3.35 Å and all at 7.31 Å", "energy_meV_per_magnetic_atom": -80}, {"order": "spins opposed in none of the V–V pairs at 3.12 Å, all at 3.35 Å and all at 7.31 Å", "energy_meV_per_magnetic_atom": -22}, {"order": "spins opposed in all of the V–V pairs at 3.12 Å, none at 3.35 Å and none at 7.31 Å", "energy_meV_per_magnetic_atom": -0.6}, {"order": "parallel spins on V with Ni opposed", "energy_meV_per_magnetic_atom": 0}]}, "structure": {"cell": {"a": 7.847, "b": 14.568, "c": 6.131}, "sites": [["Ni", "8f", 0, 0.0602, 0.1503], ["V", "8d", 0.2868, 0, 0], ["Te", "8e", 0.25, 0.157, 0.25], ["Te", "8f", 0, 0.1057, 0.7517]], "relaxed_in": "r²SCAN+rVV10", "starting_structure": "a calculated one from the Alexandria database"}, "ground_state": {"method": "r²SCAN+rVV10", "program": "dft", "energy_above_hull_meV_per_atom": 13}, "notes_on_the_results": {"notes": ["By their coarse meshes of k-points, the list's energies can be several meV off.", "The crystal's relaxation began in space group P2_1/c with 16 atoms in the primitive cell, and ended within 0.03 Å of the higher symmetry of space group Cmce.", "Spins are opposed in all of the V–V pairs at 3.12 Å and in all at 3.35 Å. The spins form alternating (101) layers, 2.4 Å apart.", "This is the lowest state found from 60 collinear starts. The list's distances and energies, per V, are from rougher runs with fewer k-points, on one structure close to the final one. With the two compared states relaxed and with the full k-points, this state lies 18.6 meV per V below the state whose large V spins are parallel."]}}